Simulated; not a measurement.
{"formula": "ScNi4Pt", "space_group": "F-43m", "property": "magnetocrystalline anisotropy and orbital moments", "method": {"name": "r²SCAN with spin–orbit coupling, by second variation with a local stand-in for r²SCAN's exchange–correlation kernel in the spins' response", "program": "dft", "known_error": "We haven't tested its orbital moments against measurements."}, "notes": ["Orbital moments are means over a site's atoms, within atomic spheres, in second variation, and positive where parallel to the atom's spin.", "The finest k-mesh has 512 points, with 54 empty bands and a smearing of 0.1 eV.", "The remaining notes are on the crystal's structure and ground state.", "r²SCAN can give a metal moments that are too large, or that the real one lacks, and can choose the wrong order."], "values": {"anisotropy_constant_MJ_per_m3": null, "spin_magnetisation_T": 0.29, "orbital_moments_μB": {"spins along a": {"Sc": -0.003, "Ni": 0.025, "Pt": 0.067}}}, "structure": {"cell": {"a": 6.711}, "sites": [["Sc", "4a", 0, 0, 0], ["Ni", "16e", 0.6237, 0.6237, 0.6237], ["Pt", "4c", 0.25, 0.25, 0.25]], "relaxed_in": "r²SCAN", "starting_structure": "a calculated one from the Alexandria database"}, "ground_state": {"method": "r²SCAN", "program": "dft", "energy_above_hull_meV_per_atom": 18, "magnetic_order": "ferromagnetic"}, "notes_on_the_results": {"notes": ["Spin–orbit coupling is added to the collinear state by second variation. In r²SCAN the spin moments within atomic spheres are Sc −0.11, Ni 0.53, Pt 0.16 μB.", "The crystal and its order are cubic, so to second order in the coupling no direction is favoured. The fourth-order constant that is left isn't calculated. In a metal it is usually some hundredths of a MJ/m³, but can be much more where an atom has a large orbital moment."]}, "run_times": {"this_property": ["r²SCAN single point with force-theorem magnetic anisotropy (6 atoms, 8×8×8 k-mesh, spin-polarised): 37 s on 4 vCPUs (AMD EPYC)."]}}